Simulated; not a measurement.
{"formula": "CsSnSe3", "space_group": "P-1", "property": "self-trapping of a carrier as a small polaron", "of": {"carrier": "electron"}, "method": {"name": "r²SCAN+rVV10 supercell at one k-point, searched from several distortions in PBEsol, with the carrier's self-interaction avoided by taking its energy from an orbital of the distorted, neutral cell and its forces from a run with a twentieth of it", "program": "VASP 6.6.1, with our DFT code for the permittivities", "known_error": "In 34 cases in oxides and halides, of which only three were free holes, it agreed with measurement on whether a carrier traps itself."}, "notes": ["A starting distortion around a single atom was calculated for Sn, and for no other element.", "Only a few of the crystal's bonds and sites were distorted, so a trap elsewhere isn't ruled out.", "The values leave out spin–orbit coupling.", "The remaining notes are on the crystal's structure and ground state.", "The gap in r²SCAN+rVV10 is typically 20 to 30% too narrow, by our tests."], "structure": {"cell": {"a": 7.13, "b": 7.112, "c": 8.08, "alpha": 93.55, "beta": 115.83, "gamma": 109.27}, "sites": [["Cs", "2i", 0.231, 0.1892, 0.3693], ["Sn", "2i", 0.2236, 0.5143, 0.9271], ["Se", "2i", 0.1851, 0.6228, 0.6148], ["Se", "2i", 0.228, 0.6986, 0.2115], ["Se", "2i", 0.3358, 0.2091, 0.9476]], "relaxed_in": "r²SCAN+rVV10", "starting_structure": "a calculated one from the Materials Project"}, "values": {"trapping_energy_eV": 0.0}, "ground_state": {"method": "r²SCAN+rVV10", "program": "our DFT code", "energy_above_hull_meV_per_atom": 0, "magnetic_order": "none"}, "notes_on_the_results": {"notes": ["The supercell has 50 atoms, and its images lie 12.0 Å apart. In that cell, at one mean-value k-point, away from Γ, VASP relaxed four starting distortions with PBEsol, in which none bound the electron, and then the likeliest of them with r²SCAN+rVV10. In r²SCAN+rVV10, at that k-point, the undistorted cell's lowest empty orbital is 56% on Se and 42% on Sn, counting only what lies within spheres about the atoms, which would miss much of it if it is s-like.", "No self-trapped electron was found. From the likeliest starting structure it spread too far to count as localised in both functionals, even when the forces that it exerts on the atoms were artificially increased. So the trapping energy is given as 0. A large polaron, wider than the cell, isn't ruled out."]}, "run_times": {"this_property": ["Our DFT code, r²SCAN single point, 2 runs (10 atoms): 12 s (36 k-points) and 38 s (144 k-points) on 4 vCPUs (Intel Xeon 6975P-C).", "Our DFT code, r²SCAN single point with band energies, 3 runs (10 atoms, 36 k-points): from 12 s (bands at 15 k-points) to 54 s (bands at 146 k-points) on 4 vCPUs (Intel Xeon), summing to 1.9 min.", "Our DFT code, r²SCAN DFPT Γ-point phonons, permittivity and Born charges with their ground state (10 atoms, 48 k-points, further k-points of its own for the field's response): 4.0 min on 4 vCPUs (AMD EPYC 9R45)."]}}